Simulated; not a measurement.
{"formula": "ZnIn2SnAs4", "space_group": "I-42m", "property": "Raman spectrum", "method": {"name": "harmonic modes at Γ, from force constants by displacements in r²SCAN+rVV10, and Born charges and Raman tensors by perturbation theory in r²SCAN, with Placzek's formula for a powder's areas at 532 nm and 300 K, off resonance", "program": "The DFT code, with our own scripts for the modes, their symmetries and their areas", "known_error": "In our tests on 40 insulators, half of 110 measured Raman lines were met within 1.4%, and nine in ten within 7%."}, "notes": ["Strongest means of largest area. Widths aren't calculated, and a narrow line may stand taller.", "Only a few kinds of bond are examined in naming a mode's motion, so it may also stretch others.", "The values leave out spin–orbit coupling.", "The remaining notes are on the crystal's structure and ground state.", "The ground state's two gaps alone don't show whether spin–orbit coupling has inverted the bands.", "With spin–orbit coupling a gap in r²SCAN+rVV10 is usually too narrow, unless the bands are inverted, so it needn't be nearer the real one than the gap without."], "caution": "Some of these results are doubtful; see the notes after them.", "structure": {"cell": {"a": 5.955, "c": 11.964}, "sites": [["Zn", "2a", 0, 0, 0], ["In", "4d", 0, 0.5, 0.25], ["Sn", "2b", 0, 0, 0.5], ["As", "8i", 0.2389, 0.2389, 0.1193]], "relaxed_in": "r²SCAN+rVV10", "starting_structure": "a calculated one from the Materials Project"}, "values": {"lines_allowed_by_symmetry": 14, "strongest_line_cm-1": null, "strongest_line_percent_of_area": null, "strongest_line_efficiency_1e-9_per_cm_per_sr": null, "total_efficiency_1e-9_per_cm_per_sr": null, "lines": [{"frequency_cm-1": 57, "symmetry": "E", "area_percent_of_strongest": null, "kinetic_energy_and_motion": "In 34%, As 34%, Zn 16%"}, {"frequency_cm-1": 67, "symmetry": "B1", "area_percent_of_strongest": null, "kinetic_energy_and_motion": "In 74%, As 26%"}, {"frequency_cm-1": 79, "symmetry": "B2", "area_percent_of_strongest": null, "kinetic_energy_and_motion": "Zn 36%, Sn 35%, As 29%"}, {"frequency_cm-1": 83, "symmetry": "E", "area_percent_of_strongest": null, "kinetic_energy_and_motion": "In 44%, As 32%"}, {"frequency_cm-1": 158, "symmetry": "E", "area_percent_of_strongest": null, "kinetic_energy_and_motion": "In 41%, Zn 38%, Sn 19%"}, {"frequency_cm-1": 181, "symmetry": "B2", "area_percent_of_strongest": null, "kinetic_energy_and_motion": "In 53%, Sn 23%, Zn 23%"}, {"frequency_cm-1": 182, "symmetry": "A1", "area_percent_of_strongest": null, "kinetic_energy_and_motion": "As 100%"}, {"frequency_cm-1": 202, "symmetry": "A1", "area_percent_of_strongest": null, "kinetic_energy_and_motion": "As 100%"}, {"frequency_cm-1": 218, "symmetry": "E", "area_percent_of_strongest": null, "kinetic_energy_and_motion": "As 67%, In 33%"}, {"frequency_cm-1": 221, "symmetry": "E", "area_percent_of_strongest": null, "kinetic_energy_and_motion": "As 66%, Zn 18%; stretches Zn–As"}, {"frequency_cm-1": 223, "symmetry": "B2", "area_percent_of_strongest": null, "kinetic_energy_and_motion": "As 61%, Sn 22%; stretches Sn–As"}, {"frequency_cm-1": 224, "symmetry": "E", "area_percent_of_strongest": null, "kinetic_energy_and_motion": "As 59%, Sn 32%; stretches Sn–As"}, {"frequency_cm-1": 229, "symmetry": "B2", "area_percent_of_strongest": null, "kinetic_energy_and_motion": "As 67%, Zn 28%; stretches Zn–As"}, {"frequency_cm-1": 236, "symmetry": "B1", "area_percent_of_strongest": null, "kinetic_energy_and_motion": "As 74%, In 26%"}], "optical_modes_by_where_symmetry_allows_them": {"Raman": "2A1 + 2B1", "Raman and infrared": "4B2 + 6E", "neither Raman nor infrared": "A2"}, "mean_electronic_permittivity": null}, "ground_state": {"method": "r²SCAN+rVV10", "program": "dft", "energy_above_hull_meV_per_atom": 6, "magnetic_order": "none"}, "notes_on_the_results": {"notes": ["In r²SCAN+rVV10 the crystal has almost no gap, so any laser would be in resonance.", "In r²SCAN+rVV10 the least direct gap is only 0.21 eV, under our limit of 0.3 eV, below which the response to a field may not be converged.", "In r²SCAN+rVV10 the least direct gap is only 0.21 eV, under our limit of 0.7 eV, below which a response of third order depends strongly on the gap, and may not be converged. So the lines' areas, the permittivity and any longitudinal frequency are unsettled, and nothing that rests on them counts as a value.", "By the unsettled areas, the line of largest area, at 182 cm⁻¹ and of symmetry A1, has an efficiency of 29103 × 10⁻⁹ per cm and steradian, and 29% of the area of all the transverse lines. Together, they have 101918 × 10⁻⁹ per cm and steradian.", "The line at 224 cm⁻¹ is 87% as strong as the strongest, so a small error could make them change places.", "In the vibration at 182 cm⁻¹, with the largest move of an atom taken as 0.1 Å, the first-order changes of length include +0.08 Å for Zn–As (2.47 Å long) and −0.08 Å for Sn–As (2.62 Å long).", "With a least direct gap of only 0.21 eV in r²SCAN+rVV10, the Raman strengths are rough, and in our test a gap of 1.2 eV gave ZnO the wrong strongest line. They grow fast as a gap narrows, so any error in the gap shows in them, and a laser of 2.33 eV that is near the real gap, or above it, gives other strengths, by resonance.", "Polar modes are given at their transverse frequencies, with only the Raman area that is scattered within about 15 cm⁻¹ of those. Their longitudinal and oblique waves scatter at other frequencies, up to 243 cm⁻¹, and are left out of the lines, the total and the shares.", "A separate calculation of its harmonic spectrum, by frozen waves, found no imaginary mode at its own wavevectors.", "The remaining notes are on the crystal's structure and ground state.", "In r²SCAN+rVV10, a gap as narrow as this crystal's is often half the real one, or less."]}, "run_times": {"this_property": ["r²SCAN+rVV10 finite-difference Γ-point phonons with their ground state, 2 runs (8 atoms): 58 s (200 k-points) and 3.3 min (800 k-points) on 16 vCPUs (AMD EPYC).", "r²SCAN DFPT permittivity and Born charges with their ground state (8 atoms, 200 k-points, 10×10×10 k-mesh for the density and further k-points of its own for the field's response): 3.8 min on 4 vCPUs (Intel Xeon 6975P-C).", "r²SCAN DFPT Raman tensors and χ⁽²⁾ with their ground state (8 atoms, 4×4×4 k-mesh, 8×8×8 k-mesh for the density and further k-points of its own for the field's response): 12 min on 16 vCPUs (AMD EPYC).", "Together these used 4.6 vCPU-hours."]}}